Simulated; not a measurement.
{"formula": "TaNi9As2", "space_group": "P4/mmm", "property": "relaxed structure and formation energy", "method": {"name": "r²SCAN", "program": "dft", "known_error": "On magnetic metals in our tests, it missed measured formation enthalpies by 0.08 eV per atom and volumes by 2% on average. Its competing phases and elements may have used any of our builds. Put on one zero, their energies agreed within 0.13 meV per atom in nine of ten, but about one magnetic run in fifty ended in another state."}, "notes": ["A learned potential took the relaxation's first steps, and DFT finished it. No distortion of lower symmetry was looked for, except any that an order of spins or orbitals brings, so the crystal may be unstable against one.", "The values with spin–orbit coupling rest on a further run, with no atom moved and the spins started along c. All the others leave it out.", "The hull is built from a list of measured and predicted phases of these elements, in the same method. Most of those were relaxed by a learned potential and then loosely by DFT, which in a few left the potential's cell as it was.", "In our tests the cohesive energies of 22 transition metals missed by 0.4 eV per atom on average, and a compound carries its elements' errors in proportion.", "The states at the Fermi level are averaged over about 0.1 eV.", "A label such as Ni1 counts that element's sites, in the structure's order.", "The formation energy is relative to bcc Ta, ferromagnetic fcc Ni and black As (not its usual form).", "Our list of phases has no other structure of this formula, so none was compared."], "caution": "Some of these results are doubtful; see the notes after them.", "structure": {"cell": {"a": 3.575, "c": 10.835}, "sites": [["Ta", "1a", 0, 0, 0], ["Ni", "1c", 0.5, 0.5, 0], ["Ni", "2e", 0, 0.5, 0.5], ["Ni", "2h", 0.5, 0.5, 0.3343], ["Ni", "4i", 0, 0.5, 0.1677], ["As", "2g", 0, 0, 0.338]], "relaxed_in": "r²SCAN", "before_relaxation": {"source": "a calculated one from the Alexandria database", "space_group": "P4/mmm", "cell": {"a": 3.625, "c": 10.876}, "sites": [["Ta", "1a", 0, 0, 0], ["Ni", "1c", 0.5, 0.5, 0], ["Ni", "2e", 0, 0.5, 0.5], ["Ni", "2h", 0.5, 0.5, 0.3345], ["Ni", "4i", 0, 0.5, 0.168], ["As", "2g", 0, 0, 0.3397]]}}, "values": {"formation_energy_eV_per_atom": -0.182, "energy_above_hull_meV_per_atom": 58, "cohesive_energy_eV_per_atom": 4.81, "band_gap_eV": 0.0, "states_at_fermi_level_per_eV_per_atom": 0.46, "unenhanced_sommerfeld_coefficient_mJ_per_K2_per_mol_of_atoms": 1.08, "density_g_per_cm3": 10.3, "volume_Å3_per_atom": 11.54, "magnetic_order": "ferromagnetic", "kind_of_order_is_decided_in_this_method": false, "net_moment_μB_per_formula_unit": 1.92, "formation_energy_with_spin_orbit_eV_per_atom": -0.184, "band_gap_with_spin_orbit_eV": 0.0, "states_at_fermi_level_with_spin_orbit_per_eV_per_atom": 0.48, "dimensions_of_bonding": 3, "is_polar": false, "nearest_neighbours_Å": {"Ni–As": 2.51, "Ni–Ni": 2.53, "Ta–Ni": 2.53}, "neighbours": {"Ta": "12 Ni (4 at 2.53 and 8 at 2.55 Å) [cuboctahedron]", "Ni1": "4 Ta at 2.53 Å and 8 Ni at 2.55 Å [cuboctahedron]", "Ni2": "4 As at 2.51 Å and 8 Ni at 2.53 Å", "Ni3": "4 As at 2.53 Å and 8 Ni (4 at 2.53 and 4 at 2.54 Å)", "Ni4": "8 Ni (4 at 2.53, 2 at 2.54 and 2 at 2.55 Å), 2 Ta at 2.55 Å and 2 As at 2.57 Å", "As": "12 Ni (4 at 2.51, 4 at 2.53 and 4 at 2.57 Å) [AsNi₁₂ cuboctahedron]"}, "shortest_distances_of_other_pairs_Å": {"Ta–Ta": 3.58}, "lowest_mixture_of_other_formulas": [{"formula": "Ni12As5", "space_group": "I4/m", "share_of_atoms": 0.567, "formation_energy_eV_per_atom": -0.224, "structure_is_by_analogy": true}, {"formula": "TaNi3", "space_group": "I4/mmm", "share_of_atoms": 0.333, "formation_energy_eV_per_atom": -0.341, "structure_is_from": "the Materials Project"}, {"formula": "Ni", "share_of_atoms": 0.1}], "energy_above_that_mixture_meV_per_atom": 58}, "notes_on_the_results": {"notes": ["Through their 4 As, Ni2 and Ni3 each share edges with 12 Ni, and corners with 20 Ni (Ni–As–Ni 119 to 179°). Through its 2 As, Ni4 shares edges with 3 Ni, and corners with 16 Ni (Ni–As–Ni 59 to 179°). That count leaves out Ta.", "The magnetic order is undecided, since the lowest states are too close to rank with confidence. DFT often gives a metal weak moments that the real one lacks, so this one's may not be real."]}, "run_times": {"relaxation_and_ground_state": ["The learned potential PET-OMat, first guess at the structure, which DFT may not use (12 atoms): 10 s on 4 vCPUs (AMD EPYC).", "r²SCAN single point, 6 runs (12 atoms): from 19 s (256 k-points, light settings) to 2.3 min (256 k-points, spin-polarised, light settings) on 4 vCPUs (Intel Xeon), summing to 5.2 min.", "r²SCAN single point, 9 runs (spin-polarised): from 17 s (12 atoms, 588 k-points) to 77 s (24 atoms, 128 k-points, light settings) on 16 vCPUs, summing to 7.6 min.", "r²SCAN relaxation (12 atoms, 256 k-points, spin-polarised, 5 steps): 21 s on 16 vCPUs (Intel Xeon).", "r²SCAN single point, with its SCF unconverged (12 atoms, 256 k-points, spin-polarised, light settings): 6.1 min on 4 vCPUs (Intel Xeon).", "r²SCAN single point, 4 runs (spin-polarised, light settings): from 2.8 min (12 atoms, 256 k-points) to 5.3 min (24 atoms, 128 k-points) on 16 vCPUs (Intel Xeon), summing to 16 min.", "r²SCAN single point with band energies (12 atoms, 784 k-points, bands at 170 k-points, spin-polarised): 34 s on 16 vCPUs (Intel Xeon).", "r²SCAN single point with density of states (12 atoms, 128 k-points, 1,024-point k-mesh for the density of states, spin-polarised): 17 s on 16 vCPUs (Intel Xeon).", "r²SCAN+SOC single point with density of states (12 atoms, 128 k-points, 1,024-point k-mesh for the density of states): 70 s on 16 vCPUs (Intel Xeon).", "Together these used 7.6 vCPU-hours."]}}